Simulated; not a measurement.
{"formula": "C16H12N6Pd", "space_group": "P2_1/c", "property": "orbital make-up of the electronic states", "method": {"name": "r²SCAN+rVV10, with Löwdin's projections of the states", "program": "our DFT code", "known_error": "In our tests on 61 crystals, our DFT code and VASP agreed within 0.05 eV on a centre and 1 point on a share nine times in ten, but another choice of orbitals often changes a share by 10 to 60% of itself, and typically moves a centre by 0.1 eV, or by 0.3 for an early metal's d and 0.7 for a metal's p."}, "notes": ["Our DFT code projects the states on free atoms' orbitals, made orthogonal by Löwdin's method, and our own script averages over energy, so counts and shares are approximate.", "A shell's centre is the mean energy of the middle 80% of its filled states, over all its element's atoms, and its marks are the means around their 10% and 90% points. Its count includes its share of the bonds, so a formally empty shell has one too.", "Energies are from the valence-band top, and states are counted down to −12 eV. A shell may have gaps between its marks, so its centre is a mean and needn't be a level. Weight in a distant band can pull a mark far out, and the centre too.", "The shares of the highest filled and the lowest empty state are means over any states that are degenerate with them. Those within 0.3 eV can differ, since a flatter band nearby can outweigh that state.", "The rest of the states lies in shells that aren't named, such as most elements' outer s, or in no orbital, as between the atoms. Most metals' empty p shells aren't projected on, so their neighbours' counts and shares take in part of that weight.", "The remaining notes are on the crystal's structure and ground state.", "In a crystal of molecules, the gap in r²SCAN+rVV10 was typically 35 to 45% narrower than by G₀W₀ in our tests."], "caution": "Some of these results are doubtful; see the notes after them.", "structure": {"cell": {"a": 11.425, "b": 5.129, "c": 14.312, "beta": 124.49}, "sites": [["Pd", "2a", 0, 0, 0], ["C", "4e", 0.0234, 0.0635, 0.3875], ["C", "4e", 0.1113, 0.611, 0.8801], ["C", "4e", 0.1271, 0.6012, 0.1727], ["C", "4e", 0.2297, 0.0478, 0.7647], ["C", "4e", 0.2475, 0.5246, 0.9638], ["C", "4e", 0.3017, 0.6287, 0.6884], ["C", "4e", 0.3711, 0.5214, 0.32], ["C", "4e", 0.4081, 0.7355, 0.2821], ["N", "4e", 0.1064, 0.2375, 0.4712], ["N", "4e", 0.1648, 0.6926, 0.6356], ["N", "4e", 0.2431, 0.1863, 0.5183], ["H", "4e", 0.08, 0.7765, 0.8246], ["H", "4e", 0.1969, 0.2118, 0.7925], ["H", "4e", 0.3227, 0.0361, 0.1524], ["H", "4e", 0.3487, 0.6037, 0.988], ["H", "4e", 0.4525, 0.0902, 0.8926], ["H", "4e", 0.4822, 0.2034, 0.6754]], "relaxed_in": "r²SCAN+rVV10", "starting_structure": "a measured one from the Crystallography Open Database"}, "values": {"filled_shells": {"Pd 4d": {"electrons_per_atom": 8.7, "centre_eV": -1.85, "lower_mark_eV": -5.5, "upper_mark_eV": -0.1}, "C 2p": {"electrons_per_atom": 2.8, "centre_eV": -5.26, "lower_mark_eV": -10.2, "upper_mark_eV": -1.2}, "N 2p": {"electrons_per_atom": 3.4, "centre_eV": -4.59, "lower_mark_eV": -9.6, "upper_mark_eV": -0.9}, "H 1s": {"electrons_per_atom": 0.7, "centre_eV": -6.47, "lower_mark_eV": -10.4, "upper_mark_eV": -3.8}}, "shares_within_0.3_eV_of_the_valence_band_top_percent": {"C 2p": 39, "Pd 4d": 35, "N 2p": 21, "the rest": 4}, "shares_within_0.3_eV_of_the_conduction_band_bottom_percent": {"C 2p": 60, "N 2p": 33, "the rest": 6}, "shares_of_the_highest_filled_state_percent": {"C 2p": 42, "Pd 4d": 36, "N 2p": 21, "the rest": 1}, "shares_of_the_lowest_empty_state_percent": {"C 2p": 58, "N 2p": 35, "the rest": 6}}, "ground_state": {"method": "r²SCAN+rVV10", "program": "our DFT code", "energy_above_hull_meV_per_atom": 231, "magnetic_order": "none"}, "notes_on_the_results": {"notes": ["What a shell has below the lowest energy that is counted, as in the 2s bands of N, O and F, is left out, so its count can be short. That limit may run through a band here, so the marks and centres of C 2p and H 1s may depend on it."]}, "run_times": {"this_property": ["Our DFT code, r²SCAN+rVV10 single point with density of states (70 atoms, 45 k-points, 275-point k-mesh for the density of states): 1.7 min on 16 vCPUs (AMD EPYC)."]}}